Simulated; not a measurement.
{"molecule": "IrI(CO)", "what": "The cross section and rate for the ionisation of carbonyliodoiridium by electrons, with its polarisability, in the gas", "formula": "CIIrO", "ligands": {"CO": "carbonyl"}, "about": "Each species is calculated as one molecule in vacuum, in its lowest form found. Molecules are chosen to fill series, and some have never been made.", "series": ["The ions of MI(CO), in the gas", "The ions of Ir(CO)X, in the gas", "The ions of IrI(CO)ₙ, in the gas"], "method": {"structure": "The lowest form found of the neutral, a triplet, from starts that the learned potential OrbMol-v2 proposed. It was relaxed in ωB97X-D3(BJ), in PySCF.", "cross_section": "The binary-encounter-Bethe (BEB) model of Kim and Rudd (Phys. Rev. A 50, 3954), a formula with no fitted constant, on the binding and kinetic energies of Hartree–Fock orbitals from PySCF 2.15.1. Those are in def2-TZVP. The level with the largest share (94%) of the orbital that ωB97X-D3(BJ)'s ion lacks is moved to ωB97M-V's vertical ionisation energy, as is any that lies above that, and the others keep Hartree–Fock's energies, which are often too deep. The rates depend strongly on those levels, so they're rougher than the peak. It's the total over all the ions that a collision gives, but leaves out excitation followed by autoionisation. Orbitals of like energies are listed together. Atoms beyond Ne have that basis uncontracted, and SBKJC core potentials, after Huo and Kim (Chem. Phys. Lett. 319, 576). Ionisation from those cores is left out.", "on_G₀W₀'s_levels": "The same sum, on ωB97X-D3(BJ)'s orbitals in that basis, with their binding energies from PySCF's G₀W₀ (density-fitted, by analytic continuation), and with no level moved. Each estimates a band of the photoelectron spectrum, without spin–orbit coupling, though beyond about 20 eV a real band often breaks up into satellites. Levels that DFT puts deeper than 40 eV only keep DFT's energies, and are marked so. A level's make-up is Löwdin's, in the free atoms' orbitals. Each spin has levels of its own, which only roughly stand for the ion's multiplets.", "dipole_and_polarisability": "ωB97M-V without its VV10 term, in PySCF, with all electrons in x2c-TZVPPall and diffuse functions. The polarisability is the electronic part alone, from the dipole in small static fields."}, "checks_against_measurements": ["On 1 measured peak cross section of a transition metal's compound, BEB on Hartree–Fock's levels is off by 0.30 Å² (2.0%), but that is too few to judge. BEB on G₀W₀'s levels is off by 9.7%.", "The rates, and the cross sections away from the peak, aren't checked.", "On 23 measured first photoelectron bands of transition metals' compounds (mostly closed shells), G₀W₀ is off by a mean of 0.25 eV (2.6%) and at most 0.7 eV, which passes the limit of 5% that was set beforehand. Their deeper levels aren't checked.", "On 16 measured polarisabilities (of hydrides, halides, three metallocenes and OsO4), ωB97M-V is off by a mean of 0.31 Å³ (3.6%), which passes the limit of 6% that was set beforehand, as do its trends. It had no case like this one, so this counts as unchecked."], "doubts": ["Some of these results are doubtful; see the notes after them."], "vertical_ionisation_energy_eV": {"ωB97M-V": 8.8, "PBE0-D3(BJ)": 8.82, "r²SCAN-D4": 8.83, "B2GP-PLYP-D3(BJ)": 8.84, "CCSD(T)": 8.84}, "Hartree–Fock_orbitals_[binding_eV,kinetic_eV,electrons]": [[9.2, 20.3, 2, "moved to the ionisation energy"], [9.3, 17.3, 2], [10.9, 19.2, 2], [11.7, 59.0, 1], [12.3, 43.8, 2], [12.3, 48.3, 1], [13.1, 58.6, 1], [13.4, 53.1, 2], [14.1, 59.2, 1], [18.3, 51.9, 4], [19.5, 51.7, 2], [22.8, 57.6, 2], [23.7, 18.9, 1], [23.7, 21.3, 1], [41.9, 77.7, 2], [65.9, 60.5, 3], [69.3, 59.8, 3], [113.7, 45.9, 1], [116.2, 45.4, 1], [310.7, 436.2, 2], [562.8, 794.4, 2]], "BEB_cross_section_Å²": {"10 eV": 0.438, "12 eV": 1.5, "15 eV": 3.55, "20 eV": 6.43, "30 eV": 10.2, "50 eV": 12.9, "70 eV": 13.2, "100 eV": 12.7, "200 eV": 9.93, "500 eV": 5.83, "1000 eV": 3.54}, "its_peak": {"eV": 66, "Å²": 13.2}, "BEB_rate_coefficient_for_Maxwellian_electrons_m³_per_s": {"kT = 2 eV": {"value": 7.2e-16, "with_the_methods'_highest_and_lowest_ionisation_energies": [7.1e-16, 7.2e-16]}, "kT = 3 eV": {"value": 4.7e-15, "with_the_methods'_highest_and_lowest_ionisation_energies": [4.7e-15, 4.7e-15]}, "kT = 5 eV": {"value": 2.5e-14, "with_the_methods'_highest_and_lowest_ionisation_energies": [2.5e-14, 2.5e-14]}, "kT = 10 eV": {"value": 1.1e-13, "with_the_methods'_highest_and_lowest_ionisation_energies": [1.1e-13, 1.1e-13]}}, "on_G₀W₀'s_levels": {"G₀W₀_levels_[binding_eV,kinetic_eV,electrons,make-up]": [[8.9, 23.3, 2, "78% I 5p"], [9.1, 20.7, 2, "85% I 5p"], [9.9, 57.7, 1, "99% Ir 5d"], [10.5, 24.0, 2, "58% I 5p"], [11.0, 37.8, 1, "42% Ir 5d, 28% I 5p"], [11.0, 58.1, 1, "99% Ir 5d"], [11.1, 44.1, 2, "65% Ir 5d, 24% I 5p"], [11.7, 52.9, 2, "83% Ir 5d"], [11.9, 51.6, 1, "82% Ir 5d"], [16.6, 52.2, 4, "62% O 2p, 32% C 2p"], [17.1, 56.5, 2, "38% O 2p"], [19.7, 61.3, 2, "34% O 2p, 28% C 2s"], [20.5, 12.9, 2, "86% I 5s"], [35.5, 78.8, 2, "57% O 2s"], [60.0, 60.9, 3, "99% Ir 5p", "DFT's"], [61.5, 60.5, 3, "99% Ir 5p", "DFT's"], [104.0, 46.8, 2, "98% Ir 5s", "DFT's"], [283.9, 435.4, 2, "99% C 1s", "DFT's"], [525.9, 793.7, 2, "100% O 1s", "DFT's"]], "BEB_cross_section_Å²": {"10 eV": 0.418, "12 eV": 1.74, "15 eV": 4.16, "20 eV": 7.42, "30 eV": 11.7, "50 eV": 14.6, "70 eV": 14.9, "100 eV": 14.3, "200 eV": 11.1, "500 eV": 6.51, "1000 eV": 3.94}, "its_peak": {"eV": 66, "Å²": 14.9}, "BEB_rate_coefficient_for_Maxwellian_electrons_m³_per_s": {"kT = 2 eV": 8.1e-16, "kT = 3 eV": 5.4e-15, "kT = 5 eV": 2.9e-14, "kT = 10 eV": 1.3e-13}, "agreement": "Its first level, at 8.93 eV, is 1% below ωB97M-V's vertical ionisation energy without its spin–orbit shift. Its peak is 13% above that on Hartree–Fock's levels, and its rate at kT = 3 eV is 15% above theirs."}, "in_ωB97M-V": {"dipole_moment_D": 2.56, "mean_polarisability_Å³": 13.9}, "atoms_in_ωB97X-D3(BJ)_Å": "Ir 0.000 0.000 0.000; I 1.592 -1.554 1.276; C -1.337 1.180 -0.607; O -2.159 1.894 -0.939", "notes_on_the_results": {"doubts": ["The methods disagree on the spin of IrI(CO): the singlet is lower in B2GP-PLYP-D3(BJ), by up to 0.19 eV. The relaxed IrI(CO) is taken as the triplet in every method."]}, "run_times": ["ωB97X-D3(BJ) relaxations of a neutral species, with its vibrations, and its single points in four functionals and with spin–orbit coupling, and its ions at that structure, its Hartree–Fock orbitals and its dipole in small fields, in PySCF (4 atoms): 1,329 s on 8 vCPUs (AMD EPYC).", "ωB97X-D3(BJ) single points of a neutral and its cation, with the neutral's Hartree–Fock orbitals and G0W0 levels, in PySCF (4 atoms): 36 s on 4 vCPUs (AMD EPYC)."]}